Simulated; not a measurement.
{"formula": "C18H14BrN3O2", "space_group": "P-1", "property": "refractive index and optical absorption", "method": {"name": "r²SCAN+rVV10 by independent particles, moved to HSE06's gap, without excitons, local fields, phonons or spin–orbit coupling", "program": "dft", "known_error": "In our tests on three crystals of molecules or rare-gas atoms the refractive index was 6 to 9% too high, partly because their relaxed cells are denser than the measured ones."}, "notes": ["Local fields, which are strong in a molecule or a molecular ion, would lower the index most along its bonds, and can halve the birefringence, though they hardly changed a carbonate's.", "The onsets rest on HSE06's gap, which is too narrow in such crystals, and leave out excitons, which lower a real edge and so take back much of that error, or reverse it. In our two tests, that gap lay 0.3 and 0.4 eV above the measured edge of absorption."], "caution": "The crystal's structure or ground state is in some doubt; see the notes after the results.", "values": {"refractive_index_at_long_wavelengths": 1.95, "electronic_permittivity": 3.82, "refractive_index_at_589_nm": 2.24, "refractive_index_at_589_nm_by_polarisation": {"at 23° from a": 1.71, "at 35° from c": 2.02, "at 35° from b": 2.84}, "birefringence_at_long_wavelengths": 0.579, "birefringence_at_589_nm": 1.132, "abbe_number": null, "onset_of_direct_absorption_at_1_per_μm_eV": 2.36, "onset_above_band_gap_eV": 0.02, "onset_of_direct_absorption_at_10_per_μm_eV": 2.36, "direct_absorption_at_589_nm_per_μm": 0, "efficiency_of_an_ideal_solar_cell_0.5_μm_thick_by_direct_absorption_percent": 15.1}, "structure": {"cell": {"a": 8.092, "b": 10.317, "c": 10.649, "alpha": 61.93, "beta": 79.14, "gamma": 71.66}, "sites": [["C", "2i", 0.0128, 0.0217, 0.2429], ["C", "2i", 0.0414, 0.5501, 0.6478], ["C", "2i", 0.0945, 0.3977, 0.745], ["C", "2i", 0.1143, 0.7443, 0.3928], ["C", "2i", 0.1314, 0.6006, 0.5161], ["C", "2i", 0.1298, 0.863, 0.7223], ["C", "2i", 0.1875, 0.9547, 0.5693], ["C", "2i", 0.2363, 0.2999, 0.71], ["C", "2i", 0.2306, 0.4688, 0.0169], ["C", "2i", 0.247, 0.7233, 0.2822], ["C", "2i", 0.25, 0.3124, 0.0785], ["C", "2i", 0.2725, 0.4972, 0.4827], ["C", "2i", 0.3047, 0.5296, 0.0772], ["C", "2i", 0.3286, 0.3457, 0.5785], ["C", "2i", 0.3418, 0.2174, 0.2014], ["C", "2i", 0.3968, 0.4345, 0.2011], ["C", "2i", 0.4133, 0.2788, 0.2632], ["C", "2i", 0.4733, 0.5016, 0.2681], ["H", "2i", 0.0077, 0.992, 0.8477], ["H", "2i", 0.0245, 0.3556, 0.847], ["H", "2i", 0.0691, 0.3728, 0.3267], ["H", "2i", 0.0841, 0.772, 0.727], ["H", "2i", 0.1428, 0.0369, 0.2312], ["H", "2i", 0.1591, 0.5422, 0.9206], ["H", "2i", 0.1955, 0.2647, 0.0294], ["H", "2i", 0.2415, 0.8129, 0.7891], ["H", "2i", 0.2936, 0.6508, 0.0287], ["H", "2i", 0.3574, 0.0957, 0.252], ["H", "2i", 0.438, 0.2665, 0.5544], ["H", "2i", 0.4267, 0.5855, 0.6583], ["H", "2i", 0.4823, 0.2047, 0.3605], ["H", "2i", 0.4686, 0.4089, 0.8133], ["O", "2i", 0.2734, 0.8148, 0.1603], ["O", "2i", 0.2938, 0.9026, 0.4954], ["N", "2i", 0.0087, 0.8768, 0.3753], ["N", "2i", 0.1033, 0.1066, 0.5216], ["N", "2i", 0.3399, 0.5723, 0.3458], ["Br", "2i", 0.3073, 0.0955, 0.8495]], "relaxed_in": "r²SCAN+rVV10", "starting_structure": "a measured one from the Crystallography Open Database"}, "ground_state": {"method": "r²SCAN+rVV10", "program": "dft", "energy_above_hull_meV_per_atom": 266, "magnetic_order": "none"}, "notes_on_the_results": {"notes": ["Every transition is moved up by 0.60 eV, which makes the least direct gap 2.36 eV, as in HSE06. The band gap in HSE06 is 2.34 eV, and without phonons nothing is absorbed between the two.", "The transition across r²SCAN+rVV10's least direct gap, at Γ, is weak: its Kane energy 2|p|²/m is 0.86 eV, as a mean over polarisations. The first transition at that point whose mean Kane energy is 1 eV or more lies 0.88 eV higher. But absorption is strong just above that gap, so the transition across the least direct gap doesn't describe the edge.", "Some polarisation reaches 1 per μm at 2.36 eV, and at 4.69 eV all of them do, a spread of 2.33 eV. The first polarisation lies at 30° from b and the last at 36° from a, 72° apart.", "Up to 9 eV, the mean ε₂, smoothed by 0.1 eV, has 5 peaks, of which the lowest in energy and the most prominent are 2.9 at 2.5 eV, 1.3 at 4.0 eV, 2.7 at 4.7 eV and 4.4 at 5.8 eV.", "The mean index doesn't rise from 656 nm to 486, where it is 2.13 and 1.87, so it has no Abbe number.", "Sunlight (AM1.5G) offers 8.4 mA/cm² above the band gap of 2.34 eV, of which a film 500 nm thick on a mirror, with no reflection at its front, absorbs 8.0. With only the radiative loss of a perfect absorber with that gap, a film's efficiency would be 15.1%.", "The remaining notes are on the crystal's structure and ground state.", "In our tests on crystals of molecules, so narrow a gap in r²SCAN+rVV10 was typically 25 to 40% narrower than HSE06's, which may itself be too narrow."]}, "run_times": {"this_property": ["HSE06 single point with band energies (76 atoms, 12 k-points, bands at 6 k-points): 91 s on 32 vCPUs (Intel Xeon).", "r²SCAN+rVV10 single point with independent-particle optics (76 atoms, 36 k-points, 301 bands, k·p interpolation between the k-points): 1.7 min on 16 vCPUs (Intel Xeon).", "r²SCAN+rVV10 single point with independent-particle optics (76 atoms, 36 k-points, 1 k-point for the optics, 98 empty bands): 77 s on 16 vCPUs (Intel Xeon).", "Together these used 96 vCPU-minutes."]}}